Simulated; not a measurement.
{"material": "Zr₅Ge₃ on AlSb(110)", "family": "metallic compounds on III–V and II–VI semiconductors", "design": {"semiconductor": "AlSb", "face": "(110)", "contact": "Zr5Ge3"}, "name": "Zr₅Ge₃ on AlSb(110)", "semiconductor": "AlSb", "semiconductor_face": "(110)", "contact": "Zr5Ge3", "contact_structure": "Mn₅Si₃ type", "contact_space_group": "P6_3/mcm", "spin": "none, so any magnetic order is left out", "terminating_element": null, "segregated_element": null, "method": "Periodic cells of alternating semiconductor and contact, each with two interfaces and its own orientation of the contact, which takes the strain. The learned potential PET-MAD chose each cell's endings and arrangement. Our DFT code then relaxed all but the semiconductor's middle in r²SCAN (PAW, 480 eV). A barrier joins r²SCAN's Fermi level to the bulk's HSE06 band edges through the electrostatic potential in that middle, with spin–orbit coupling in the valence edge. It and the interface energy are means of the cell's two interfaces. The interface energy is against the bulk semiconductor and the strained contact, whose strain energy is the learned potential's, at the chemical potentials given, and against the pure element for any added atoms. A relaxation has settled once its forces are under 0.12 eV/Å and the next step promises under 0.03 eV, or once they are under 0.35 eV/Å and two steps have gained under 0.03 eV.", "check_against_measurements": {"summary": "This method failed its comparison with measurements on such contacts. Against 47 published barriers of cleanly laid contacts on III–V crystals, nearly all pure metals and two on an antimony-covered face, it was 0.30 eV off (root mean square), and 0.19 eV too low on average. The difference between two contacts on one crystal was 0.22 eV off, which is worse than the 0.17 eV of predicting none, though the difference between two semiconductors under one metal did beat that. These compounds, the ordered alloys and interface energies are unchecked. So these values are this method's, and aren't known to be a real contact's.", "properties": {}}, "notes": ["with one cell, the barrier is that of the arrangement found, and another search could give a different one", "every interface is clean and at 0 K; the search lets the outer 3 to 4 Å of each crystal mix, which for a reactive metal can take up most or all of the contact, as that may be only 11 Å thick", "the search is short and can miss the lowest arrangement, and the barriers have no image lowering or band bending", "the k-mesh is shifted to leave out the zone's centre, so states at a band's very edge aren't sampled; a negative barrier means that the Fermi level lies in the band, and its size is rough", "VASP supplied the band edges' small steps from the k-mesh to the true extrema, and the spin–orbit shift"], "electron_barrier_eV": 0.81, "hole_barrier_eV": 0.77, "hse06_band_gap_eV": 1.57, "interface_energy_J_per_m2": 1.0, "values_are": "means over the cells", "cells_without_a_result": 0, "barrier_standard_error_eV": 0.14, "barrier_standard_error_is": "from the difference between a cell's two interfaces", "chemical_potentials_against_the_elements_eV": {"Al": -0.27, "Sb": -0.27, "Zr": -0.71, "Ge": -1.18}, "cells": [{"contact_face": "(10-10)", "contact_strains_percent": [-4.7, -6.3], "area_angstrom2": 81.0, "formula": "Al39Ge22Sb39Zr41", "electron_barrier_eV": 0.81, "hole_barrier_eV": 0.77, "interface_energy_J_per_m2": 1.0, "rough_electron_barriers_at_the_semiconductors_upper_and_lower_faces_from_the_field_in_its_middle_eV": [0.95, 0.66], "k_mesh": [4, 4, 1], "largest_force_eV_per_angstrom": 0.069, "relaxation_settled": true, "thickest_mixed_layer_angstrom": 0.3, "contact_atoms": 63, "contact_atoms_over_3.6_angstrom_from_the_semiconductors": 39, "structure_from_the_learned_potential": {"lattice_angstrom": [[4.37, 6.18, 0.0], [-8.74, 6.18, 0.0], [-0.425, 1.185, 41.87]], "species": ["Zr", "Zr", "Zr", "Zr", "Ge", "Ge", "Ge", "Ge", "Ge", "Ge", "Ge", "Ge", "Zr", "Zr", "Zr", "Zr", "Zr", "Zr", "Zr", "Zr", "Sb", "Al", "Zr", "Al", "Sb", "Sb", "Sb", "Al", "Sb", "Sb", "Al", "Al", "Al", "Sb", "Al", "Sb", "Al", "Sb", "Sb", "Al", "Sb", "Sb", "Al", "Al", "Al", "Sb", "Al", "Al", "Al", "Sb", "Sb", "Sb", "Al", "Al", "Al", "Sb", "Sb", "Sb", "Al", "Al", "Al", "Sb", "Sb", "Sb", "Al", "Al", "Al", "Sb", "Sb", "Sb", "Al", "Al", "Al", "Sb", "Sb", "Sb", "Al", "Al", "Al", "Sb", "Sb", "Sb", "Sb", "Al", "Sb", "Al", "Al", "Sb", "Al", "Al", "Sb", "Sb", "Sb", "Al", "Al", "Sb", "Sb", "Al", "Al", "Zr", "Zr", "Ge", "Zr", "Zr", "Ge", "Zr", "Zr", "Zr", "Zr", "Zr", "Zr", "Zr", "Zr", "Ge", "Ge", "Ge", "Ge", "Ge", "Ge", "Ge", "Ge", "Zr", "Zr", "Zr", "Zr", "Zr", "Zr", "Zr", "Zr", "Zr", "Zr", "Ge", "Ge", "Zr", "Zr", "Ge", "Ge", "Zr", "Zr", "Zr", "Zr"], "cartesian_positions_angstrom": [[-4.157, 7.949, -19.574], [-1.99, 6.395, -19.555], [-6.338, 9.514, -19.546], [0.199, 4.853, -19.514], [0.434, 7.558, -19.092], [-0.014, 2.158, -19.072], [-3.889, 10.633, -19.004], [-4.416, 5.24, -18.98], [-6.097, 7.494, -17.729], [-2.252, 8.398, -17.59], [-1.759, 4.445, -17.493], [2.122, 5.235, -17.423], [-1.964, 1.739, -17.169], [-8.526, 6.385, -16.908], [-4.159, 3.276, -16.829], [-6.333, 4.838, -16.801], [-0.366, 6.478, -16.592], [-4.7, 9.504, -16.51], [-3.642, 6.38, -16.469], [0.692, 3.245, -16.446], [-6.24, 7.324, -15.101], [-2.038, 8.442, -14.963], [2.236, 6.064, -14.702], [-2.163, 2.875, -14.586], [-4.414, 4.462, -14.174], [-3.902, 10.938, -14.148], [-0.375, 4.838, -14.096], [2.247, 3.47, -13.765], [-2.211, 7.8, -12.186], [2.168, 7.758, -12.128], [-4.322, 6.164, -12.037], [0.022, 0.063, -11.953], [-0.069, 6.258, -11.878], [-6.504, 7.761, -11.828], [-2.2, 9.248, -9.923], [-4.378, 4.611, -9.867], [-2.185, 3.102, -9.85], [-4.351, 10.833, -9.816], [0.01, 4.62, -9.794], [2.215, 3.132, -9.679], [-2.192, 7.746, -7.694], [2.179, 7.718, -7.68], [-4.342, 6.156, -7.656], [-4.37, 12.371, -7.627], [-0.024, 6.193, -7.625], [-6.534, 7.689, -7.597], [-2.185, 9.27, -5.463], [-6.555, 9.27, -5.463], [-2.185, 3.09, -5.463], [-4.37, 4.635, -5.463], [-4.37, 10.816, -5.463], [0.0, 4.635, -5.463], [-4.37, 6.18, -3.278], [-4.37, 12.361, -3.278], [0.0, 6.18, -3.278], [-2.185, 7.725, -3.278], [-6.555, 7.725, -3.278], [2.185, 7.725, -3.278], [-2.185, 9.27, -1.092], [-6.555, 9.27, -1.092], [-2.185, 3.09, -1.092], [-4.37, 4.635, -1.092], [-4.37, 10.816, -1.092], [0.0, 4.635, -1.092], [-4.37, 6.18, 1.092], [-8.74, 6.18, 1.092], [0.0, 6.18, 1.092], [-2.185, 7.725, 1.092], [-6.555, 7.725, 1.092], [2.185, 7.725, 1.092], [-2.185, 9.27, 3.278], [-6.555, 9.27, 3.278], [-2.185, 3.09, 3.278], [-4.37, 4.635, 3.278], [-4.37, 10.816, 3.278], [0.0, 4.635, 3.278], [-4.37, 6.18, 5.463], [-8.74, 6.18, 5.463], [0.0, 6.18, 5.463], [-2.185, 7.725, 5.463], [-6.555, 7.725, 5.463], [2.185, 7.725, 5.463], [-4.393, 10.695, 7.485], [-2.157, 9.291, 7.579], [0.001, 4.666, 7.632], [-2.228, 3.155, 7.642], [-6.589, 9.222, 7.683], [-4.392, 4.678, 7.826], [-8.685, 6.208, 9.47], [0.105, 6.46, 9.637], [-6.499, 7.653, 9.849], [-1.99, 1.661, 9.892], [-1.913, 8.201, 10.013], [-4.525, 4.579, 10.686], [-4.172, 7.384, 11.278], [-4.892, 10.6, 11.362], [0.188, 4.498, 11.426], [-0.988, 2.572, 12.594], [-8.203, 6.396, 12.661], [-2.334, 5.519, 12.661], [-2.475, 9.547, 12.667], [-3.827, 3.051, 12.663], [-6.586, 8.707, 12.675], [1.792, 6.505, 12.696], [-5.519, 5.819, 12.708], [-4.094, 7.506, 14.478], [-5.058, 10.757, 14.541], [0.234, 4.458, 14.54], [-0.711, 7.652, 14.558], [-4.595, 4.49, 15.04], [-2.404, 2.96, 15.046], [-0.221, 1.422, 15.053], [-6.782, 6.045, 15.109], [-2.677, 9.506, 15.484], [-2.162, 5.657, 15.482], [-6.504, 8.765, 15.494], [1.703, 6.424, 15.5], [-4.341, 11.827, 17.14], [0.041, 8.732, 17.116], [-4.843, 6.454, 17.125], [-0.482, 3.362, 17.129], [1.963, 4.503, 17.58], [-2.403, 7.59, 17.574], [-4.589, 9.137, 17.571], [-0.224, 6.047, 17.569], [-7.289, 7.638, 18.079], [-2.922, 4.547, 18.071], [-6.259, 4.457, 18.074], [-1.895, 1.369, 18.084], [-4.497, 11.587, 19.974], [-0.128, 8.496, 19.946], [-6.145, 9.256, 19.95], [-1.767, 6.158, 19.952], [-4.682, 6.674, 19.977], [-0.312, 3.592, 19.959], [-3.033, 9.015, 19.946], [1.322, 5.931, 19.959], [-6.25, 4.479, 21.787], [-1.882, 1.361, 21.819], [-7.302, 7.588, 21.76], [-2.922, 4.53, 21.796]]}, "structure_relaxed_in_r2scan": {"lattice_angstrom": [[4.37, 6.18, 0.0], [-8.74, 6.18, 0.0], [-0.432, 1.181, 41.861]], "species": ["Zr", "Zr", "Zr", "Zr", "Ge", "Ge", "Ge", "Ge", "Ge", "Ge", "Ge", "Ge", "Zr", "Zr", "Zr", "Zr", "Zr", "Zr", "Zr", "Zr", "Sb", "Al", "Zr", "Al", "Sb", "Sb", "Sb", "Al", "Sb", "Sb", "Al", "Al", "Al", "Sb", "Al", "Sb", "Al", "Sb", "Sb", "Al", "Sb", "Sb", "Al", "Al", "Al", "Sb", "Al", "Al", "Al", "Sb", "Sb", "Sb", "Al", "Al", "Al", "Sb", "Sb", "Sb", "Al", "Al", "Al", "Sb", "Sb", "Sb", "Al", "Al", "Al", "Sb", "Sb", "Sb", "Al", "Al", "Al", "Sb", "Sb", "Sb", "Al", "Al", "Al", "Sb", "Sb", "Sb", "Sb", "Al", "Sb", "Al", "Al", "Sb", "Al", "Al", "Sb", "Sb", "Sb", "Al", "Al", "Sb", "Sb", "Al", "Al", "Zr", "Zr", "Ge", "Zr", "Zr", "Ge", "Zr", "Zr", "Zr", "Zr", "Zr", "Zr", "Zr", "Zr", "Ge", "Ge", "Ge", "Ge", "Ge", "Ge", "Ge", "Ge", "Zr", "Zr", "Zr", "Zr", "Zr", "Zr", "Zr", "Zr", "Zr", "Zr", "Ge", "Ge", "Zr", "Zr", "Ge", "Ge", "Zr", "Zr", "Zr", "Zr"], "cartesian_positions_angstrom": [[-4.166, 7.956, -19.558], [-1.998, 6.403, -19.556], [-6.34, 9.524, -19.538], [0.19, 4.85, -19.489], [0.419, 7.56, -19.112], [0.004, 2.149, -19.082], [-3.888, 10.636, -19.021], [-4.433, 5.255, -19.026], [-6.112, 7.497, -17.729], [-2.258, 8.396, -17.585], [-1.796, 4.459, -17.515], [2.117, 5.218, -17.413], [-1.98, 1.738, -17.217], [-8.538, 6.379, -16.868], [-4.184, 3.28, -16.853], [-6.34, 4.841, -16.802], [-0.377, 6.486, -16.582], [-4.697, 9.488, -16.496], [-3.688, 6.398, -16.465], [0.679, 3.221, -16.434], [-6.261, 7.309, -15.09], [-2.068, 8.394, -14.944], [2.267, 6.077, -14.763], [-2.16, 2.828, -14.601], [-4.366, 4.421, -14.178], [-3.906, 10.896, -14.108], [-0.344, 4.808, -14.097], [2.259, 3.458, -13.789], [-2.208, 7.815, -12.18], [2.164, 7.756, -12.114], [-4.316, 6.165, -12.072], [0.019, 0.07, -11.976], [-0.067, 6.263, -11.889], [-6.504, 7.778, -11.837], [-2.183, 9.253, -9.916], [-4.368, 4.629, -9.873], [-2.182, 3.1, -9.852], [-4.339, 10.848, -9.821], [0.01, 4.63, -9.79], [2.225, 3.141, -9.685], [-2.19, 7.753, -7.68], [2.183, 7.724, -7.669], [-4.34, 6.158, -7.663], [-4.364, 12.37, -7.635], [-0.02, 6.196, -7.627], [-6.53, 7.7, -7.593], [-2.185, 9.27, -5.463], [-6.555, 9.27, -5.463], [-2.185, 3.09, -5.463], [-4.37, 4.635, -5.463], [-4.37, 10.816, -5.463], [0.0, 4.635, -5.463], [-4.37, 6.18, -3.278], [-4.37, 12.361, -3.278], [0.0, 6.18, -3.278], [-2.185, 7.725, -3.278], [-6.555, 7.725, -3.278], [2.185, 7.725, -3.278], [-2.185, 9.27, -1.092], [-6.555, 9.27, -1.092], [-2.185, 3.09, -1.092], [-4.37, 4.635, -1.092], [-4.37, 10.816, -1.092], [0.0, 4.635, -1.092], [-4.37, 6.18, 1.092], [-8.74, 6.18, 1.092], [0.0, 6.18, 1.092], [-2.185, 7.725, 1.092], [-6.555, 7.725, 1.092], [2.185, 7.725, 1.092], [-2.185, 9.27, 3.278], [-6.555, 9.27, 3.278], [-2.185, 3.09, 3.278], [-4.37, 4.635, 3.278], [-4.37, 10.816, 3.278], [0.0, 4.635, 3.278], [-4.37, 6.18, 5.463], [-8.74, 6.18, 5.463], [0.0, 6.18, 5.463], [-2.185, 7.725, 5.463], [-6.555, 7.725, 5.463], [2.185, 7.725, 5.463], [-4.38, 10.699, 7.477], [-2.145, 9.294, 7.581], [-0.008, 4.66, 7.628], [-2.238, 3.142, 7.66], [-6.582, 9.223, 7.69], [-4.385, 4.69, 7.827], [-8.664, 6.192, 9.482], [0.078, 6.433, 9.637], [-6.45, 7.601, 9.804], [-1.995, 1.618, 9.878], [-1.922, 8.195, 9.995], [-4.52, 4.645, 10.708], [-4.16, 7.387, 11.305], [-4.864, 10.605, 11.378], [0.196, 4.504, 11.44], [-1.042, 2.631, 12.588], [-8.173, 6.386, 12.69], [-2.337, 5.496, 12.681], [-2.418, 9.558, 12.654], [-3.843, 3.039, 12.693], [-6.579, 8.711, 12.66], [1.816, 6.505, 12.722], [-5.53, 5.848, 12.76], [-4.07, 7.518, 14.492], [-5.072, 10.755, 14.55], [0.237, 4.464, 14.547], [-0.731, 7.653, 14.608], [-4.59, 4.501, 15.054], [-2.412, 2.959, 15.057], [-0.228, 1.435, 15.039], [-6.776, 6.058, 15.152], [-2.674, 9.533, 15.493], [-2.162, 5.646, 15.51], [-6.51, 8.759, 15.487], [1.702, 6.44, 15.507], [-4.357, 11.838, 17.149], [0.034, 8.739, 17.141], [-4.832, 6.458, 17.135], [-0.487, 3.365, 17.138], [1.955, 4.504, 17.571], [-2.406, 7.593, 17.579], [-4.59, 9.148, 17.558], [-0.223, 6.051, 17.573], [-7.283, 7.647, 18.066], [-2.921, 4.554, 18.089], [-6.26, 4.463, 18.093], [-1.91, 1.374, 18.091], [-4.521, 11.577, 19.966], [-0.149, 8.482, 19.952], [-6.148, 9.259, 19.94], [-1.77, 6.157, 19.953], [-4.67, 6.705, 19.966], [-0.305, 3.6, 19.957], [-3.045, 9.027, 19.939], [1.323, 5.933, 19.96], [-6.264, 4.473, 21.774], [-1.898, 1.367, 21.821], [-7.31, 7.589, 21.736], [-2.937, 4.526, 21.772]]}}], "notes_on_the_results": {"notes": ["the chemical potentials given are in the middle of the range that the two crystals allow; the search could add or remove atoms at those, as if from a reservoir, and the interface energy includes what that gained; had the two crystals been their only source, with pure elements left over, the same cells would give about 1.3 J/m², or less if those elements reacted in turn"]}, "run_times": ["structure search with the learned potential PET-MAD (141 atoms): 1,021 s on 16 vCPUs (AMD EPYC).", "r²SCAN relaxation in our DFT code (141 atoms): 189 s on 16 vCPUs (AMD EPYC).", "r²SCAN single point in our DFT code (141 atoms): 253 s on 60 vCPUs (AMD EPYC)."]}